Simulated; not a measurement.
{"formula": "Co3P6O20", "space_group": "C222_1", "property": "band gap", "method": {"name": "HSE06, without phonons or spin–orbit coupling", "program": "dft", "known_error": "In our tests on 44 magnetic insulators of 3d metals, HSE06 missed the measured gap, mostly an edge of absorption, by 0.7 eV on average, and was usually too wide."}, "notes": ["The least direct gap is taken within one spin.", "HSE06 can hold up moments and open a false gap in a compound that is really a metal, as many with one d electron or a mixed valence are.", "Coordinates of k are in the reciprocal axes of the conventional cell.", "The remaining notes are on the crystal's structure and ground state.", "r²SCAN+U can choose the wrong magnetic order, or give one to a crystal that really has none."], "caution": "The crystal's structure or ground state is in some doubt; see the notes after the results.", "values": {"band_gap_eV": 1.53, "gap_type": "indirect", "valence_top_at": "Γ", "conduction_bottom_at": "zone-boundary point k = (0, 1, 0)", "least_direct_gap_eV": 1.56, "least_direct_gap_at": "Γ", "sizes_of_the_largest_moments_within_atomic_spheres_μB": {"Co": 3.35, "O": 0.19}}, "structure": {"cell": {"a": 10.123, "b": 13.142, "c": 12.239}, "sites": [["Co", "4a", 0.1392, 0, 0], ["Co", "4b", 0, 0.2422, 0.25], ["Co", "4b", 0, 0.7002, 0.25], ["P", "8c", 0.0556, 0.2031, 0.5151], ["P", "8c", 0.2313, 0.1394, 0.683], ["P", "8c", 0.2377, 0.0602, 0.2229], ["O", "8c", 0.0105, 0.2874, 0.5921], ["O", "8c", 0.0318, 0.1095, 0.9731], ["O", "8c", 0.0772, 0.2405, 0.4016], ["O", "8c", 0.1242, 0.3479, 0.2021], ["O", "8c", 0.1295, 0.137, 0.2108], ["O", "8c", 0.1307, 0.4007, 0.7625], ["O", "8c", 0.1387, 0.194, 0.7582], ["O", "8c", 0.1942, 0.0212, 0.6857], ["O", "8c", 0.1992, 0.1673, 0.5595], ["O", "8c", 0.2448, 0.5004, 0.6166]], "relaxed_in": "r²SCAN+U (U = 2.3 eV on Co)", "starting_structure": "a calculated one from the Materials Project"}, "ground_state": {"method": "r²SCAN+U", "program": "dft", "energy_above_hull_meV_per_atom": 88, "band_gap_eV": 0.37, "magnetic_order": "ferrimagnetic", "kind_of_order_is_decided_in_this_method": false}, "notes_on_the_results": {"notes": ["Both edges belong to the majority spin.", "The remaining notes are on the crystal's structure and ground state.", "Started from a learned potential's guess instead, DFT relaxes the crystal into another form, with space group C222_1 and 13.43 Å³ per atom, which is 7 meV per atom lower, and which the energy above the hull doesn't count.", "The magnetic order is undecided, since the lowest states are too close to rank with confidence."]}, "run_times": {"this_property": ["HSE06 single point with band energies (58 atoms, 8 k-points, bands at 3 k-points, spin-polarised): 2.1 min on 32 vCPUs (AMD EPYC)."]}}